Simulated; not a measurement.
{"formula": "Ni2BiAs", "space_group": "Pbcm", "property": "Bader charges", "method": {"name": "r²SCAN, with Bader's analysis of the density", "program": "our DFT code", "known_error": "In our tests on over 100 crystals, our DFT code's and VASP's mean charges of an element differed by 0.01 e in the median, and by about 0.3 e at most, in perchlorates, where our DFT code's match a calculation with all the electrons."}, "notes": ["Sites are numbered by element in the order of the structure's list, and are given only where an element's atoms differ by 0.05 e or more.", "A Bader charge is not an oxidation state: in a salt it's usually smaller, and in an alloy it also counts how the atoms share the space.", "Our own script averages the atoms' charges, and gives any maximum of the density on a bond between two like atoms of a non-metal or metalloid to those atoms.", "Electrons between the atoms, as in an electride, count as an atom's unless the density has a maximum there.", "The values leave out spin–orbit coupling."], "structure": {"cell": {"a": 7.6, "b": 6.726, "c": 5.215}, "sites": [["Ni", "4c", 0.0847, 0.25, 0], ["Ni", "4c", 0.6753, 0.25, 0], ["Bi", "4d", 0.3746, 0.0913, 0.25], ["As", "4d", 0.12, 0.5644, 0.25]], "relaxed_in": "r²SCAN", "starting_structure": "a calculated one from the Alexandria database"}, "values": {"mean_charges_e": {"Ni": 0.01, "Bi": 0.24, "As": -0.25}, "charges_of_unlike_sites_e": {"Ni1": 0.07, "Ni2": -0.06}, "mean_basin_volumes_Å3": {"Ni": 12.4, "Bi": 23.7, "As": 18.1}}, "ground_state": {"method": "r²SCAN", "program": "our DFT code", "energy_above_hull_meV_per_atom": 68, "magnetic_order": "none"}, "run_times": {"this_property": ["Our DFT code, r²SCAN single point with Bader charges (16 atoms, 350 k-points): 27 s on 16 vCPUs (AMD EPYC)."]}}